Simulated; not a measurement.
{"formula": "NiGa2TeO6", "space_group": "C2/c", "property": "effective masses", "method": {"name": "r²SCAN+U without spin–orbit coupling or phonons, as the bare bands' conductivity masses, averaged over each edge's carriers at 300 K", "program": "The DFT code and BoltzTraP2 26.3.1"}, "notes": ["A carrier's mass is the harmonic mean over directions.", "The distance to the next band is the least at one k-point, among the states within 0.1 eV of the edge.", "The masses are averaged over magnetic domains.", "Spin–orbit coupling on its heavy atoms can change the masses markedly.", "The moments are held in their order, which a real crystal may have lost at 300 K. Another order, even of nearly the same energy, can halve or double a heavy mass.", "These masses can depend strongly on the U, and with the same U two codes differed by a quarter in one of our tests. Real carriers in such a crystal may hop as small polarons, which are left out.", "The remaining notes are on the crystal's structure and ground state.", "In our tests on oxides of divalent Mn or Ni, the gap in r²SCAN with a U was mostly too narrow, by up to 1.8 eV.", "r²SCAN+U can choose the wrong magnetic order, or give one to a crystal that really has none."], "caution": "Some of these results are doubtful; see the notes after them.", "structure": {"cell": {"a": 10.397, "b": 8.547, "c": 5.471, "beta": 102.75}, "sites": [["Ni", "4e", 0, 0.0897, 0.25], ["Ga", "8f", 0.2136, 0.4002, 0.2669], ["Te", "4e", 0, 0.7159, 0.25], ["O", "8f", 0.0991, 0.1067, 0.638], ["O", "8f", 0.1169, 0.2355, 0.1027], ["O", "8f", 0.1661, 0.4288, 0.5644]], "relaxed_in": "r²SCAN+U (U = 2.4 eV on Ni)", "starting_structure": "a calculated one from the Alexandria database"}, "values": {"electron_mass_mₑ": 2.4, "electron_masses_by_direction_mₑ": {"along b": 2.2, "at 24° from [10−1]": 2.4, "at 12° from [101]": 2.7}, "electron_density_of_states_mass_mₑ": 4.1, "effective_density_of_conduction_states_at_300_K_per_cm3": 2.1e+20, "distance_to_the_next_conduction_band_of_its_spin_eV": 0.17, "hole_mass_mₑ": 3.7, "hole_masses_by_direction_mₑ": {"at 14° from the normal to the bc plane": 2.0, "along b": 5.5, "at 14° from c": 8.4}, "hole_density_of_states_mass_mₑ": 4.6, "effective_density_of_valence_states_at_300_K_per_cm3": 2.5e+20, "distance_to_the_next_valence_band_of_its_spin_eV": 0.02}, "ground_state": {"method": "r²SCAN+U", "program": "dft", "energy_above_hull_meV_per_atom": 57, "magnetic_order": "antiferromagnetic"}, "notes_on_the_results": {"notes": ["The magnetic cell is twice as large as the crystal's primitive cell. That folds the bands, so the next band can be the same one, brought from another wavevector."], "on_the_method": {"known_error": "We have no test on magnets or on bands as narrow as its holes', whose masses depend strongly on the functional and the U, and whose real carriers often hop as small polarons."}}, "run_times": {"this_property": ["r²SCAN+U single point with band energies, 8 runs (40 atoms, 90 k-points, spin-polarised): from 35 s (bands at 1 k-point) to 4.4 min (bands at 301 k-points) on 16 vCPUs, summing to 18 min.", "BoltzTraP2, band interpolation and Boltzmann transport (40 atoms, 16 bands, 596 irreducible k-points): 8 s on 4 vCPUs (Intel Xeon).", "Together these used 4.8 vCPU-hours."]}}